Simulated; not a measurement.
{"formula": "Rb3Na2NpO6", "space_group": "C2/m", "property": "refractive index and optical absorption", "method": {"name": "r²SCAN with spin–orbit coupling, by independent particles, with the shift that would give HSE06's gap without the coupling, and without excitons, local fields or phonons", "program": "dft", "known_error": "In our tests it missed 15 measured gaps of compounds of Tl, Pb or Bi by 0.4 eV on average, mostly too low, and eight refractive indices were 4% too high."}, "notes": ["Each transition is smeared by 0.1 eV, which limits how well an onset is placed.", "The remaining notes are on the crystal's structure and ground state.", "Where empty 5f levels set the gap, that in r²SCAN can be far narrower than a hybrid functional's, and we haven't tested it against measurement.", "With spin–orbit coupling a gap in r²SCAN is usually too narrow, so it needn't be nearer the real one than the gap without."], "caution": "Some of these results are doubtful; see the notes after them.", "values": {"refractive_index_at_long_wavelengths": 1.83, "electronic_permittivity": 3.36, "refractive_index_at_589_nm": 1.88, "birefringence_at_long_wavelengths": 0.01, "birefringence_at_589_nm": 0.01, "abbe_number": 20, "onset_of_direct_absorption_at_1_per_μm_eV": 3.01, "onset_above_band_gap_eV": 0.08, "onset_of_direct_absorption_at_10_per_μm_eV": 4.63, "direct_absorption_at_589_nm_per_μm": 0, "efficiency_of_an_ideal_solar_cell_0.5_μm_thick_by_direct_absorption_percent": 3.4}, "structure": {"cell": {"a": 6.069, "b": 10.518, "c": 6.609, "beta": 106.95}, "sites": [["Rb", "2a", 0, 0, 0], ["Rb", "4g", 0, 0.3205, 0], ["Na", "4h", 0, 0.1665, 0.5], ["Np", "2d", 0, 0.5, 0.5], ["O", "4i", 0.2909, 0, 0.6916], ["O", "8j", 0.1995, 0.3625, 0.68]], "relaxed_in": "r²SCAN", "starting_structure": "a calculated one from the Alexandria database"}, "ground_state": {"method": "r²SCAN", "program": "dft", "energy_above_hull_meV_per_atom": 30, "magnetic_order": "none"}, "notes_on_the_results": {"notes": ["Every transition is moved up by 1.75 eV, which without the coupling would make the least direct gap 3.32 eV, as in HSE06. The coupling narrows r²SCAN's least direct gap by 0.37 eV, to 1.20 eV, which the shift makes 2.95 eV. It narrows r²SCAN's band gap by 0.37 eV, and the same change turns the 3.30 eV in HSE06 into 2.93 eV.", "Some polarisation reaches 1 per μm at 2.99 eV, but from 3.25 to 3.42 eV none does, and only at 3.45 eV do they all. The first polarisation lies along b and the last along b, 0° apart. In between, the strongest absorption falls back to 0.25 per μm, at 3.34 eV.", "Up to 10 eV, the mean ε₂, smoothed by 0.1 eV, has 5 peaks, of which the lowest in energy and the most prominent are 0.63 at 3.6 eV, 5.0 at 4.9 eV, 6.1 at 7.5 eV and 5.8 at 8.7 eV.", "Sunlight (AM1.5G) offers 2.3 mA/cm² above the band gap of 2.93 eV, of which a film 500 nm thick on a mirror, with no reflection at its front, absorbs 1.4. With only the radiative loss of a perfect absorber with that gap, a film's efficiency would be 3.4%. That is as uncertain as the absorption near the edge.", "Without the coupling, by the same functional and shift, absorption would reach 1 per μm at 4.25 eV, which is 0.95 eV above its band gap of 3.30 eV; the index at 589 nm would be 1.89; the Abbe number would be 22.7; a film's efficiency would be 0.8%.", "With an empty 5f shell, the real absorption can begin far under HSE06's gap. UO₃'s begins about 1 eV under it (Wei et al., Chem. Sci. 16, 6744, 2025), and uranyl salts absorb from 2.5 eV (Skrodzki et al., Sci. Rep. 8, 11629, 2018), though our HSE06 gives UO₂F₂ a gap of 5.0 eV. The shift exceeds the unshifted direct gap with the coupling, so the strength of the absorption near the edge is uncertain. r²SCAN misplaces the f levels of Np, so the transitions from or to them are unreliable.", "A weaker band lies below the main absorption, and the onset at 1 per μm may be either's."]}, "run_times": {"this_property": ["r²SCAN single point (12 atoms, 48 k-points): 8 s on 4 vCPUs (Intel Xeon).", "HSE06 single point with band energies (12 atoms, 48 k-points, bands at 5 k-points): 96 s on 16 vCPUs (Intel Xeon).", "r²SCAN+SOC single point with band energies (12 atoms, 48 k-points, with a search for the band edges over many further k-points): 2.5 min on 16 vCPUs (Intel Xeon).", "r²SCAN+SOC single point with independent-particle optics (12 atoms, 100 k-points, 2,700-point k-mesh for the optics, 108 empty bands): 25 min on 32 vCPUs (Intel Xeon).", "r²SCAN single point with independent-particle optics (12 atoms, 100 k-points, 2,700-point k-mesh for the optics, 54 empty bands): 5.1 min on 16 vCPUs (Intel Xeon).", "r²SCAN single point with independent-particle optics (12 atoms, 100 k-points, 54 empty bands, k·p interpolation between the k-points): 5.7 min on 4 vCPUs (Intel Xeon).", "Together these used 16 vCPU-hours."]}}